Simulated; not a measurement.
{"formula": "Sr2(NO3)(OH)3", "space_group": "P-62m", "property": "second-order optical susceptibility", "method": {"name": "r²SCAN perturbation theory to third order, for the electrons at low frequency with the ions held", "program": "The DFT code, with our own scripts for the figures over directions", "known_error": "In our tests on 17 crystals with gaps over 1.5 eV in r²SCAN, a main entry was typically 15% from the one measured with infrared light and at worst 3 times it, in NaNO₂, and small entries were far rougher."}, "notes": ["The response has local fields but no excitons, and keeps r²SCAN's own gap, which is about 3.4 eV on its k-mesh, though a mesh can miss the band edges.", "d is half of χ⁽²⁾, in Voigt's notation with x along a and z along c. Symmetry, and Kleinman's at low frequency, gives the entries that aren't listed, and all change sign in the inverted crystal.", "A powder's d is Kurtz and Perry's root mean square over orientations, which ignores phase matching. The largest d is a size, without its sign.", "Miller's ratio is the powder's d over the cube of the mean linear susceptibility.", "The groups that contain hydrogen are held in one orientation here. In a real crystal such groups often turn or are disordered, which can average their share of the effect away.", "The remaining notes are on the crystal's structure and ground state.", "The gap in r²SCAN is typically 20 to 30% too narrow, by our tests."], "values": {"powder_d_pm_per_V": 0.33, "largest_d_with_pump_and_harmonic_polarised_alike_pm_per_V": 0.48, "light_polarised_for_that_d": "along a", "d_pm_per_V": {"d11": -0.48}, "refractive_indices_for_light_polarised": {"across c": 1.67, "along c": 1.59}, "miller_ratio_pm_per_V": 0.068}, "structure": {"cell": {"a": 6.596, "c": 3.555}, "sites": [["Sr", "2c", "1/3", "2/3", 0], ["N", "1a", 0, 0, 0], ["H", "3g", 0.3082, 0, 0.5], ["O", "3f", 0.8102, 0, 0], ["O", "3g", 0.4543, 0, 0.5]], "relaxed_in": "r²SCAN", "starting_structure": "a measured one from the Crystallography Open Database"}, "ground_state": {"method": "r²SCAN", "program": "dft", "energy_above_hull_meV_per_atom": 0, "magnetic_order": "none"}, "run_times": {"this_property": ["r²SCAN DFPT Raman tensors and χ⁽²⁾ with their ground state (12 atoms, 45 k-points, further k-points of its own for the field's response): 19 s on 16 vCPUs (AMD EPYC)."]}}